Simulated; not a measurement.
{"subject": "Diffusion of one Os adatom on monolayer 1T-HfSe₂", "series": ["Adatoms on monolayer 1T-HfSe₂, in which the adatom changes", "Os adatoms on free-standing monolayers, in which the monolayer changes"], "substrate": "The cell has Hf₁₆Se₃₂ and one adatom, in 15.02 × 15.02 Å at 60°, and is 18.6 Å high. The sheet is free-standing, with no atom held, and its unstrained r²SCAN+rVV10 lattice constant is 3.755 Å. The clean slab was relaxed in each semilocal method, also from one random shake, which found nothing lower by over 0.02 eV.", "method": {"r²SCAN+rVV10": "Plane-wave PAW in the DFT code, with a cutoff of 570 eV (the middle of a smooth one), 2 × 2 k-points centred on Γ, Gaussian smearing of 0.01 eV extrapolated to zero, and a dipole correction. Spin is collinear, with a free moment. Each site and saddle is converged to 0.03 eV/Å on DFT's own forces, and each saddle's DFT curvature along its path is negative or nearly zero, unless a doubt says otherwise. Forces had an SCF tolerance of 1e-6 eV an atom, which is looser than the default. Each energy had the default, and the program's search for lower electronic states.", "rev-vdW-DF2": "Converged in the same way at its own lattice constant (-0.1%), with a cutoff of 420 eV. r²SCAN+rVV10's points didn't give its barriers, so it had a search of its own, from those paths.", "PBEsol": "Converged in the same way at its own lattice constant (-1.2%), with a cutoff of 420 eV. r²SCAN+rVV10's points didn't give its barriers, so it had a search of its own, from those paths.", "HSE06+D3(BJ)": "Single points on r²SCAN+rVV10's structures, at 420 eV, with the search for lower electronic states. D3 has its published weights, under which its coefficients can jump along a path, so the barriers are HSE06's without it. Only each route's highest saddle was repeated.", "search": "The learned potential PET-MAD-S v1.6.0 and then PET-OMat-S v1.0.0, corrected to this case's 63 r²SCAN+rVV10 points, proposed the structures. From 8 unlike places it found 2 sites and traced 3 paths between sites. Exchange with the surface's atoms isn't covered. Every energy here is DFT's, but which sites a saddle joins, and the stability of each point in other directions, rest on that corrected potential.", "left_out": "The energies have no zero-point or thermal part, and no spin–orbit coupling. The cell is neutral, and the surface has no defects but those named."}, "known_errors": ["Against 87 measured barriers on flat faces, mostly of metals, r²SCAN+rVV10's median error is 26% (0.08 eV), more often too high than too low, which misses our mark of 20%. Between cases that share an adatom or a substrate and differ by over 0.1 eV, it has the right order in 169 of 186 pairs, with a mean error of 47% of the mean difference. The measurements have errors too, and those of different laboratories sometimes differ severalfold. Only 9 of them aren't on metals (Ge(001), Si(001), TiO2(110), graphene), and there the median error is 31% (0.09 eV), or 26% in PBEsol.", "Against 26 measured adsorption energies of metal atoms, nearly all on metals, r²SCAN+rVV10's median error is 26% (0.53 eV; always guessing the measured median gives 15%), and it binds too strongly in 21. That misses our mark of 10%.", "A harder search from other starts, begun on another potential, was made for 10 random cases of this sort. It changed 1 of 8 barriers by over 0.03 eV (+0.03 eV), and 1 more had a value in only one of the searches. Rearranged structures are only met by chance, and it met one over 0.1 eV below the usual search's lowest in none of those cases. In one its lowest site was 0.4 eV (15%) higher.", "In 5 random cases on sheets, a wider cell changed barriers by a mean of 0.01 eV (2% of their mean size) and at most 0.02 eV, and adsorption energies by a mean of 0.03 eV (1% of their mean size) and at most 0.08 eV. In 1 case the larger cell gave no barrier."], "meanings": "An adsorption energy is from the clean slab and the free atom, and is negative where the atom binds. A barrier for hopping is the highest saddle on the lowest route that was found from the adatom's lowest site to a copy of it, less that site's energy. A structure counts as rearranged, and not as a site, if an atom of the slab has left its place, or if the adatom lies over 2 Å below where it would touch the slab from above (by covalent radii).", "doubts": ["Some of these results are doubtful; see the notes after them."], "energies_eV": {"barrier for hopping, in the easiest direction": {"r²SCAN+rVV10": 0.679, "HSE06": 0.7}, "adsorption energy": {"r²SCAN+rVV10": -4.849, "rev-vdW-DF2": -5.188, "PBEsol": -6.041, "HSE06+D3(BJ)": -4.68}}, "not_found": ["rev-vdW-DF2 has no barrier for hopping in the easiest direction, as the paths that were tried lead down into a rearranged structure.", "PBEsol has no barrier for hopping in the easiest direction, as the paths that were tried lead down into a rearranged structure."], "agreement_between_methods": ["The barrier for hopping spans 0.021 eV among these 2 methods, or 3% of their mean size.", "The adsorption energy spans 1.361 eV among these 4 methods, or 26% of their mean size.", "They agree on the sign of each energy that more than one of them gives."], "rates_per_second": {"about": "At 25, 100, 250 and 400 °C, for crossing one copy of that saddle from the site that its barrier counts from, by transition-state theory with no tunnelling or recrossing. The prefactors haven't been checked against measurements, and an error of 0.1 eV in a barrier changes a rate 49-fold at 25 °C and 5.6-fold at 400 °C.", "hopping, in the easiest direction": {"prefactor": "6.2e12, 7.8e12, 1.1e13, 1.4e13 (assumed to be kT/h, so these rates may be tenfold off or more)", "r²SCAN+rVV10": "2.1e1, 5.2e3, 3.1e6, 1.2e8", "HSE06": "9.1e0, 2.7e3, 2.0e6, 8.1e7", "fastest_over_slowest": "2.3, 1.9, 1.6, 1.4"}}, "routes_in_r²SCAN+rVV10": {"barrier for hopping, in the easiest direction": "Routes of this height span the whole plane. On the corrected potential one of them has 1 move, of 3.8 Å, and advances by (-3.8, 0.0) Å."}, "sites_and_saddles_in_r²SCAN+rVV10": {"lowest site": {"place": "the site above a chalcogen of the lower plane", "nearest_neighbours_A": "3 Se at 2.42, 1 Hf at 2.80, 2 Hf at 2.81", "height_over_the_clean_slab's_outermost_atom_A": 0.44, "most_displaced_atom_of_the_slab": "Se, by 0.29 Å", "adatom's_Bader_charge_e": -0.21, "adatom's_Hirshfeld_moment_muB": 1.34, "cell's_moment_muB": 2.0, "highest_filled_and_lowest_empty_level_at_the_sampled_k_points_from_the_vacuum_eV": {"r²SCAN+rVV10": [-5.49, -4.82], "HSE06+D3(BJ)": [-5.71, -4.64]}, "atoms_around_the_adatom_A": "Os 0.00 0.00 0.00; Se 0.00 2.40 -0.27; Se 2.08 -1.20 -0.27; Se -2.08 -1.20 -0.27; Hf 1.80 1.04 -1.88; Hf -1.80 1.04 -1.88; Hf 0.00 -2.08 -1.88; Se 0.00 0.00 -3.60"}, "saddle of the hop": {"energy_over_the_lowest_site_eV": 0.679, "nearest_neighbours_A": "1 Se at 2.37, 1 Hf at 2.43", "height_over_the_clean_slab's_outermost_atom_A": 0.04, "most_displaced_atom_of_the_slab": "Se, by 0.95 Å, with its neighbours 1 Os at 2.37, 1 Hf at 2.67, 1 Hf at 2.68 Å", "adatom's_Bader_charge_e": -0.21, "adatom's_Hirshfeld_moment_muB": 1.29, "cell's_moment_muB": 2.0, "highest_filled_and_lowest_empty_level_at_the_sampled_k_points_from_the_vacuum_eV": {"r²SCAN+rVV10": [-5.3, -4.95], "HSE06+D3(BJ)": [-5.52, -4.74]}, "adatom's_rough_share_of_the_motion_along_the_path": 0.25, "atoms_around_the_adatom_A": "Os 0.00 0.00 0.00; Se -2.06 1.00 0.61; Hf 0.40 -0.39 -2.37; Se 2.37 0.69 -0.10; Se 0.46 -2.46 -0.21; Hf -1.34 2.71 -1.33; Hf -3.19 -0.39 -1.37; Se 0.42 2.01 -3.33; Se 0.55 3.94 0.05; Se -1.67 -1.54 -3.34; Hf 2.34 2.87 -1.64; Se -3.23 -2.63 0.03"}, "other site 1": {"energy_over_the_lowest_site_eV": 0.255, "nearest_neighbours_A": "1 Hf at 2.44", "height_over_the_clean_slab's_outermost_atom_A": -0.25, "most_displaced_atom_of_the_slab": "Hf, by 0.98 Å, with its neighbours 1 Os at 2.44, 1 Se at 2.58, 2 Se at 2.60 Å", "adatom's_Bader_charge_e": -0.28, "adatom's_Hirshfeld_moment_muB": 0.0, "highest_filled_and_lowest_empty_level_at_the_sampled_k_points_from_the_vacuum_eV": {"r²SCAN+rVV10": [-5.72, -4.85]}, "atoms_around_the_adatom_A": "Os 0.00 0.00 0.00; Hf 0.00 -0.90 -2.27; Se -2.38 0.10 0.57; Se 2.38 0.10 0.57; Se 0.00 2.60 0.48; Se 0.00 -2.66 -0.05; Hf 1.83 1.97 -1.28; Hf -1.83 1.97 -1.28; Se 0.00 1.47 -3.30; Hf 3.80 -1.02 -1.31; Hf -3.80 -1.02 -1.31"}}, "in_the_other_searches": {"rev-vdW-DF2": {"lowest site": {"nearest_neighbours_A": "1 Hf at 2.46", "size_of_the_adatom's_moment_muB": 0.0}}, "PBEsol": {"lowest site": {"nearest_neighbours_A": "2 Se at 2.44, 1 Hf at 2.45", "size_of_the_adatom's_moment_muB": 0.0}}}, "clean_surface": {"band_edges_on_a_Γ_centred_3x3_mesh_from_the_vacuum_eV": {"r²SCAN+rVV10": [-5.9, -4.94], "HSE06+D3(BJ)": [-6.1, -4.78]}, "the_same_at_the_k_points_of_the_adatom's_runs,_which_can_miss_the_edges": {"r²SCAN+rVV10": [-5.9, -4.95], "HSE06+D3(BJ)": [-6.1, -4.78]}}, "free_atom": {"moment_muB": {"r²SCAN+rVV10": 4.0, "rev-vdW-DF2": 4.0, "PBEsol": 4.0, "HSE06+D3(BJ)": 4.0}}, "notes_on_the_results": {"doubts": ["The search met a structure in which the atom has gone beneath the surface, or displaced or reacted with its atoms, and which is 0.17 eV lower in rev-vdW-DF2 and 0.10 eV lower in PBEsol. So any barriers are those of a metastable adatom, and the barrier to that structure, which wasn't calculated, may be lower.", "The methods give the adatom unlike spins at its lowest site, with 1.3 μB in r²SCAN+rVV10, 0.0 μB in rev-vdW-DF2, 0.0 μB in PBEsol and 1.5 μB in HSE06+D3(BJ)."]}, "run_times": ["r²SCAN+rVV10 scan of a sheet's lattice constant in the DFT code (3 atoms): 20 s on 8 vCPUs (AMD EPYC).", "r²SCAN+rVV10 relaxation of a clean slab (48 atoms): 264 s on 16 vCPUs (AMD EPYC).", "search for sites and paths on the learned potential PET-MAD-S v1.6.0 (49 atoms): 247 s on 8 vCPUs (AMD EPYC).", "r²SCAN+rVV10 single points that steer the search in the DFT code, 5 runs (49 atoms): 15 to 30 s each on one H100.", "search for sites and paths on the learned potential PET-OMat-S v1.0.0, corrected to the DFT points so far, 12 runs (49 atoms): 64 to 423 s each on 8 vCPUs (AMD EPYC, Intel Xeon).", "r²SCAN+rVV10 points that settle a minimum, and its search for lower states, in the DFT code, 3 runs (49 atoms): 47 to 56 s each on one H100.", "r²SCAN+rVV10 points that settle a saddle, and its search for lower states, in the DFT code, 6 runs (49 atoms): 58 to 129 s each on one H100.", "r²SCAN+rVV10 single point of a clean slab, with the search for lower states, in the DFT code (48 atoms): 337 s on 16 vCPUs (AMD EPYC).", "r²SCAN+rVV10 states of a free atom in the DFT code (1 atoms): 363 s on 8 vCPUs (AMD EPYC).", "r²SCAN+rVV10 single point of a clean slab, for its band edges, in the DFT code (48 atoms): 9 s on one H200.", "rev-vdW-DF2 scan of a sheet's lattice constant in the DFT code (3 atoms): 25 s on 8 vCPUs (AMD EPYC).", "rev-vdW-DF2 relaxation of a clean slab, 2 runs (48 atoms): 17 to 152 s each on 16 vCPUs (AMD EPYC).", "rev-vdW-DF2 single point of a clean slab, with the search for lower states, in the DFT code (48 atoms): 123 s on 16 vCPUs (AMD EPYC).", "rev-vdW-DF2 states of a free atom in the DFT code (1 atoms): 43 s on 8 vCPUs (AMD EPYC).", "rev-vdW-DF2 points that settle a minimum, and its search for lower states, in the DFT code, 3 runs (49 atoms): 28 to 36 s each on one H100.", "rev-vdW-DF2 points that settle a saddle, and its search for lower states, in the DFT code, 2 runs (49 atoms): 42 to 53 s each on one H100.", "rev-vdW-DF2 single points that steer the search in the DFT code (49 atoms): 19 s on one H100.", "PBEsol scan of a sheet's lattice constant in the DFT code (3 atoms): 18 s on 8 vCPUs (AMD EPYC).", "PBEsol relaxation of a clean slab, 2 runs (48 atoms): 10 to 121 s each on 16 vCPUs (AMD EPYC).", "PBEsol single point of a clean slab, with the search for lower states, in the DFT code (48 atoms): 105 s on 16 vCPUs (AMD EPYC).", "PBEsol states of a free atom in the DFT code (1 atoms): 23 s on 8 vCPUs (AMD EPYC).", "PBEsol points that settle a minimum, and its search for lower states, in the DFT code, 3 runs (49 atoms): 28 to 34 s each on one H100.", "PBEsol points that settle a saddle, and its search for lower states, in the DFT code, 2 runs (49 atoms): 42 to 51 s each on one H100.", "PBEsol single points that steer the search in the DFT code (49 atoms): 18 s on one H100.", "HSE06+D3(BJ) single point of a clean slab, with the search for lower states, in the DFT code (48 atoms): 45 s on one H200.", "HSE06+D3(BJ) states of a free atom in the DFT code (1 atoms): 183 s on 8 vCPUs (Intel Xeon).", "HSE06+D3(BJ) single point of a clean slab, for its band edges, in the DFT code (48 atoms): 15 s on one H200.", "HSE06+D3(BJ) single points, with the search for lower states, in the DFT code (49 atoms): 92 s on one H100."]}